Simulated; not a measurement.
{"film": "amorphous In–Ga–Zn oxide (In:Ga:Zn = 10:1:1)", "defect": "an oxygen vacancy", "method": "Plane-wave PAW DFT in VASP 6.6.1, with the potentials In_d, Ga_d_GW, Zn, O and H, at 450 eV, in a periodic amorphous cell of about 72 metal atoms, made self-consistent at the one k-point (¼, ¼, ¼). Each run begins with a rough one in PBEsol, which in a charged cell gives a BRMIX warning, as it starts from neutral atoms. Every run is a single point at a structure that r²SCAN relaxed in our DFT code, in a cell that a learned potential had quenched. A defect's structure is a minimum from a search about one site. It needn't be the lowest there, nor its charge the stable one. The cell has one defect for about 100 O, and a uniform background cancels any charge. Its O are matched to the perfect film's by the least movement, which also names any vacant site, and a distance from the defect is from the nearest of that site and its H. r²SCAN and LAK are meta-GGAs, and HSE06 is a screened hybrid. A quadrupole coupling, as NMR sees it, is C_Q = eQV_zz/h, where V_zz is the largest principal value in size of the electric field gradient at the nucleus, with the atoms at rest and no spin. η is that tensor's asymmetry, from 0 to 1, and near 1 the sign of C_Q means little. Q is 2.85783 for ²H, −25.58 for ¹⁷O, 772 for ¹¹⁵In, 107 for ⁷¹Ga and 122 for ⁶⁷Zn, in mb (Pyykkö, Mol. Phys. 116, 1328, 2018), the last good to 8%. The cores are frozen, so their polarisation is left out. The atoms described are any H, any hydroxyl's O, the nearest metal to any H on metal and, where electrons are trapped, the nearby metal or pair of metals whose spheres gain most s electrons in r²SCAN. Beside an H, those must also match the metals that hold the electrons in our DFT code. If that leaves no O or no metal, the most changed one is added, which is that within 4 Å whose 1s level the defect moves most, up or down. In, Ga and Zn count as bonded to O within 2.65, 2.35 and 2.5 Å, and to H within 2.45, 2.2 and 2.25, and H to O within 1.3.", "film's_making": "The film is modelled by 7 cubic, periodic and stoichiometric cells of 177 atoms, with no surface and no hydrogen of their own. A learned potential cooled each from a melt, at 30 K/ps from 1,900 to 700 K, at no pressure. Most compositions were cooled more slowly, but those like this one then tend to crystallise. 1 more of this film's cells was dropped for beginning to crystallise. r²SCAN relaxed the cells to zero pressure, though a cube keeps a shear stress of about 1 GPa, and aged them: it put a vacancy (neutral, and +2) or a proton at each O, or a hydride beside each metal atom, relaxed, undid that and relaxed again, and kept any form that was over 0.04 eV lower with no O–O or metal–metal bond. A wider search can still find lower ones. A sputtered or ALD film isn't made so, and its structure may differ.", "known_errors": "Against PySCF's r²SCAN with all electrons in 11 small molecules, the gradients at In, Ga and Zn were on average 10 to 12% too small with the usual potentials, and 2 to 4% with semicore ones, which free the next s and p shells. With either they were about 4% too small at O, and 3% too large at H. In four cells of amorphous InGaZnO₄, semicore potentials raised In's by 10%, Ga's by 9% and Zn's by 4%. No value here is corrected for that. In five defects' cells with the usual potentials, a cutoff of 600 eV or four k-points moved an element's in r²SCAN by under 1% on average. No larger cell was tried, and no second code has repeated a film.", "lab_check": "Against seven measured couplings of Zn, Ga and O in crystalline oxides and hydroxides, r²SCAN's median miss was 20%, which misses our bar of 15%, LAK's 20% and HSE06's 18%. r²SCAN's were 20 to 26% too small at three Ga, 43% at the one Zn, and up to 17% too large at three O. With semicore potentials, which we tried afterwards, its median miss was 18%. We found none at In or H, or in a film.", "series": "Quadrupole couplings: oxygen vacancies in amorphous In–Ga–Zn oxide (In:Ga:Zn = 10:1:1)", "cell": {"name": "cell 6, site 79", "atoms_with_no_defect": "In60 Ga6 Zn6 O105", "side_Å": 13.31, "film's_density_g/cm³": 6.57}, "charge": "+2", "metals_about_the_vacant_site_in_the_perfect_film": "In2Ga", "atoms_within_4_Å_of_the_defect_or_described_below,_by_their_numbers_in_this_cell,_xyz_in_Å": "the vacant site: 0.00 0.00 0.00; O 82: -1.68 0.10 0.52; Ga 63: 1.52 1.03 1.11; O 126: 0.48 0.15 2.32; In 51: -1.77 0.22 -1.58; In 39: -0.93 -1.39 1.79; O 168: 2.19 1.41 -0.53; O 165: -0.01 1.41 -2.43; O 150: -0.83 -2.75 0.04; O 162: -0.58 -1.40 -2.47; Zn 71: 0.52 -2.53 -1.35; O 89: 2.08 -1.41 -1.73; O 136: 2.96 -0.35 1.19; In 20: 1.11 2.94 -1.43; In 37: 1.03 -0.32 -3.31; In 1: -2.75 1.80 1.22; O 155: -0.53 3.55 -0.29; O 87: -2.95 1.92 -0.96; O 137: 1.50 2.74 1.97; In 15: 3.68 -0.30 -1.03; O 149: 0.54 -2.85 2.57; O 152: -3.15 -1.54 -1.74", "about_this_form": ["A wider search in r²SCAN has since found a lower form at this site and charge.", "The perfect film here is a lower form of the cell, to which the search for this defect led."], "nuclei": [{"nucleus": "¹⁷O of atom 87", "is": "the most changed O within 4 Å", "neighbours_(and_how_many_O_each_metal_has)": "In at 2.16 Å (6 O), In at 2.16 Å (6 O), In at 2.18 Å (6 O), In at 2.19 Å (5 O)", "from_the_defect_Å": 3.65, "in_the_perfect_film": "In at 2.14 Å (5 O), In at 2.15 Å (5 O), In at 2.17 Å (7 O), In at 2.18 Å (6 O)", "moved_from_there_Å": 0.27, "in_the_perfect_film_in_r²SCAN": {"C_Q_MHz": 0.63, "η": 0.65}, "C_Q_MHz": {"r²SCAN": 0.53, "LAK": 0.41, "HSE06": 0.65}, "η": {"r²SCAN": 0.12, "LAK": 0.29, "HSE06": 0.07}}, {"nucleus": "⁷¹Ga of atom 63", "is": "the most changed metal within 4 Å", "neighbours": "O at 1.81, 1.81, 1.91 and 2.00 Å; nearest metal In at 2.85 Å", "from_the_defect_Å": 2.14, "in_the_perfect_film": "O at 1.87, 1.93, 1.95, 1.98 and 2.03 Å; nearest metal In at 2.95 Å", "moved_from_there_Å": 0.3, "in_the_perfect_film_in_r²SCAN": {"C_Q_MHz": 18.7, "η": 0.4}, "C_Q_MHz": {"r²SCAN": 39.2, "LAK": 39.3, "HSE06": 40.7}, "η": {"r²SCAN": 0.97, "LAK": 0.97, "HSE06": 0.99}}], "other_atoms_within_4_Å": {"columns": "the atom (and its neighbours), its distance from the defect in Å, C_Q in MHz in the perfect film in r²SCAN, the same here in r²SCAN, LAK and HSE06, and η here in r²SCAN", "rows": ["O 82 (In3, was In4) 1.77 2.15 4.18 3.74 4.55 0.35", "O 126 (In2Ga, was In3Ga) 2.37 2.03 4.88 4.55 5.08 0.50", "In 51 (6 O, was 7 O) 2.39 159 -207 -206 -219 0.93", "In 39 (6 O) 2.45 -188 98 100 104 0.70", "O 168 (In2Ga) 2.66 4.48 4.69 4.38 4.96 0.75", "O 165 (In4) 2.81 -1.77 -1.21 -1.09 -1.32 0.29", "O 150 (In3Zn) 2.87 1.41 1.22 1.25 1.21 0.56", "O 162 (In3Zn) 2.90 -2.77 -2.74 -2.64 -2.86 0.54", "Zn 71 (4 O, was 5 O) 2.92 14.6 17.2 17.5 17.5 0.60", "O 89 (In3Zn) 3.05 4.24 4.06 3.70 4.33 0.16", "O 136 (In3Ga) 3.21 -3.60 -4.01 -3.85 -4.19 0.25", "In 20 (5 O) 3.45 175 -163 -162 -173 0.99", "In 37 (6 O) 3.48 -131 -141 -141 -149 0.88", "In 1 (5 O) 3.50 197 -160 -157 -170 0.94", "O 155 (In3) 3.60 3.05 2.57 2.26 2.79 0.53", "O 137 (In2Ga) 3.69 5.14 5.81 5.44 6.08 0.37", "In 15 (6 O, was 5 O) 3.83 327 300 297 314 0.74", "O 149 (In4) 3.88 -2.86 2.61 -2.42 2.79 0.97", "O 152 (In3Ga) 3.91 -2.36 -2.23 -2.19 -2.23 0.83"]}, "run_times": ["r²SCAN ground state, with core levels and field gradients, in VASP, 2 runs (176 to 177 atoms): 460 to 877 s each on 16 vCPUs (AMD EPYC).", "LAK ground state, with core levels and field gradients, in VASP (176 atoms): 613 s on 16 vCPUs (Intel Xeon).", "HSE06 ground state, with core levels and field gradients, in VASP (176 atoms): 4,321 s on 16 vCPUs (AMD EPYC)."]}